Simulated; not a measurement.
{"material": "anatase TiO₂, as a (001) film strained 50% of the way to the lattice of LaNiO₃", "wanted": "its permittivity, soft modes and gap, as a capacitor's dielectric", "series": ["anatase TiO₂, as a (001) film strained 50% of the way to the lattice of an electrode: the electrode changes", "anatase TiO₂, as a (001) film strained towards the lattice of LaNiO₃: the share of the misfit changes"], "method": "Plane-wave PAW DFT in VASP 6.6.1 (a patched build, r10), at 0 K and without spin, in a neutral periodic cell, Ti₈O₁₆. It has a cutoff of 600 eV, mostly the GW potentials, a correction for Pulay stress, and 8 k-points, moved a quarter of a step off Γ. The learned potential PET-MAD searched for distortions from 33 shaken starts, and PBEsol relaxed its lowest minimum. Each functional relaxed the atoms and the lattice itself, and went on downhill wherever a vibration at Γ was unstable, alone or with a strain, whose stiffness was taken from the learned potential. So only distortions with this cell's period were tried. The film is a bulk cell with no surfaces, which can stretch and shear out of its plane. Its strain is counted from the stress-free cell's lattice in the same functional, made tetragonal at its own volume, and is positive in tension. The electrode gives only its lattice, which is relaxed in that functional without spin. The misfit is between the two crystals' lattices, each averaged to its ideal phase's symmetry. Force constants are by central differences: along all 69 directions in PBEsol, and along the soft and polar ones (15 in r²SCAN+rVV10 and 15 in the LDA) in the others, with PBEsol's between the rest. Optical permittivities and Born charges are by perturbation theory, which VASP doesn't have for meta-GGAs. So each permittivity that is labelled r²SCAN+rVV10 has that functional's structure and forces, but PBEsol's optical part and Born charges on that structure. For fields of 1 MV/cm, the atoms are relaxed at fixed strain under the field's forces on their zero-field Born charges, with the symmetry that the field leaves. Gaps are on a finer mesh through Γ. A hybrid's is for the r²SCAN+rVV10 structure, as PBEsol's gap there plus the hybrid's change from it on a coarse mesh. The dielectric-dependent hybrid is PBE0 with its share of exact exchange set to 1 over PBEsol's mean optical permittivity there.", "definitions": "Permittivities are relative and at fixed strain, for one domain with classical ions at 0 K, and have no part from moving walls, hopping defects or carriers. a, b and c are the conventional axes of the ideal anatase structure, as this cell deforms them. Where it shears them, values along a, b and c are along the three perpendicular directions that lie nearest to them. A mean is a third of the trace. A numerical range is for every force constant being 0.1 eV/Å² stiffer or softer, and a permittivity is given as over a value where a direction that carries a dipole is too flat to resolve. The permittivity between two fields is the change in electric displacement over the change in field, each applied to the relaxed cell. An axis's soft mode is the lowest transverse vibration that gives at least a tenth of the ions' permittivity along it, or else the one that gives most. Where several give about a tenth, a slight change in the forces can change which that is. Even with no strain, a film's plane can split equal vibrations, and so their share. A negative frequency is an imaginary one. A polar distortion is one that allows a polarisation which the ions on their ideal sites wouldn't, and may be only a dopant's off-centring. Shifts are from the nearest ideal sites, less the anions' mean shift. Their polarisation has no part from the electrons, and includes that of the atoms that move around a dopant or vacancy, which isn't ferroelectricity. Space groups hold within 0.012 Å, and coordinations are Hoppe's effective ones. A cell's framework is the bonds of the cations on Ti's sites, up to 1.3 times each one's mean length. The cell counts as its phase while it keeps most of the ideal framework's bonds, gains few others, and keeps roughly its shape, so it may be tilted, distorted, or rebuilt around a dopant.", "known_errors": ["Against measurements, where the first method is judged by marks that were set beforehand. In these checks alone, a cell with any polar distortion counts as having a 1/ε of 0, since none of the measured crystals is ferroelectric.", "1/ε of rutile, anatase, SnO₂ and GeO₂ at room temperature, in r²SCAN+rVV10, PBEsol and the LDA: 7 values are off by a mean 27%, 31% and 21%, or with signs −23%, −31% and −19% (mark 20%). That misses.", "1/ε of rutile, titanates and BaZrO₃ under 50 K, in r²SCAN+rVV10, PBEsol and the LDA: 6 values are off by a mean 32%, 49% and 31%, or with signs −27%, −49% and −2.7% (mark 20%). That misses.", "1/ε between undoped oxides or their axes, in r²SCAN+rVV10, PBEsol and the LDA: 20 changes are off by 23%, 24% and 26% of their mean size (mark 50%); the sign is right in 20, 20 and 20 of 20 (mark 80%). That passes. Scored again afterwards, with each polar cell's own permittivity: 20 changes are off by 24%, 26% and 26% of their mean size; the sign is right in 20, 19 and 20 of 20.", "Anatase's soft mode under strain, with no measurement on strained rutile, in r²SCAN+rVV10, PBEsol and the LDA: 3 changes are off by 113%, 121% and 62% of their mean size (mark 50%); the sign is right in 3, 3 and 3 of 3 (mark 100%). That misses.", "SrTiO₃'s permittivity between ±1 MV/cm at room temperature, from a fit that is probably extrapolated, and which of two directions in rutile a field lowers more, in r²SCAN+rVV10, PBEsol and the LDA: 1 value is off by 39%, 54% and 17%, or with signs 39%, 54% and 17% (mark 30%); the sign is right in 1, 1 and 1 of 1 (mark 100%). That misses.", "Undoped oxides' soft modes at room temperature, in r²SCAN+rVV10, PBEsol and the LDA: 11 values are off by a mean 17%, 27% and 15%, or with signs −14%, −27% and −9% (mark 15%). That misses.", "Lattice constants from rutile to RuO₂, IrO₂ and SnO₂, in r²SCAN+rVV10, PBEsol and the LDA: 6 changes are off by 10%, 17% and 16% of their mean size (mark 20%); the sign is right in 6, 6 and 6 of 6 (mark 100%). That passes.", "Undoped oxides' lattice constants at room temperature, in r²SCAN+rVV10, PBEsol and the LDA: 12 values are off by a mean 0.2%, 0.3% and 1.2%, or with signs −0.2%, −0.3% and −1.2% (mark 0.5%). That passes.", "Undoped oxides' optical permittivity, which for the first method is PBEsol's on its structure, in r²SCAN+rVV10, PBEsol and the LDA: 7 values are off by a mean 15%, 16% and 15%, or with signs 15%, 16% and 15% (mark 10%). That misses.", "Undoped oxides' gaps, mostly optical ones, in HSE06, the dielectric-dependent hybrid, r²SCAN+rVV10, PBEsol and the LDA: 18 values are off by a mean 8%, 6%, 29%, 42% and 40%, or with signs −2.6%, 3.0%, −29%, −42% and −40% (mark 10%); 11 changes are off by 38%, 20%, 38%, 48% and 43% of their mean size (mark 50%); the sign is right in 10, 11, 10, 9 and 10 of 11 (mark 80%). That passes.", "A ferroelectric cell's permittivity is that of one frozen domain. So a dopant or strain that makes it more polar can lower it here, and yet raise it at room temperature, by bringing the Curie point nearer. No such permittivity has a check against measurements.", "A finer k-mesh moved a soft mode's force constant by up to 0.1 eV/Å² in rutile, anatase and SrTiO₃, which is about 3% of a permittivity of 100, and 30% of one of 1,000. Equivalent axes can differ by as much. Four cases were repeated whole on finer meshes, which moved their gaps by under 1%.", "In the first 63 repeats in Quantum ESPRESSO, with other potentials, PBEsol's 1/ε differed by a median 3%. Soft crystals differed more: KTaO₃'s permittivity was about 330 here and 2,500 there, and BaO's 109 and 75.", "The learned potential slightly favours polar forms. Of the first 135 cells that were searched again from another seed, two ended lower, by 1 and 4 meV per formula unit. "], "static_permittivity_normal_to_the_film": {"r²SCAN+rVV10": 27.6, "PBEsol": 29.5, "LDA": 27.4}, "static_permittivity_along_a_b_c": {"r²SCAN+rVV10": [63.6, 63.6, 27.6], "PBEsol": [69.0, 69.0, 29.5], "LDA": [55.7, 55.7, 27.4]}, "mean_static_permittivity": {"r²SCAN+rVV10": 51.6, "PBEsol": 55.8, "LDA": 46.3}, "optical_permittivity_along_a_b_c": {"PBEsol on the r²SCAN+rVV10 structure": [6.88, 6.88, 6.32], "PBEsol": [6.87, 6.87, 6.3], "LDA": [6.91, 6.91, 6.3]}, "normal to the film": {"static_permittivity's_numerical_range": {"r²SCAN+rVV10": [27.4, 27.8], "PBEsol": [29.3, 29.7], "LDA": [27.2, 27.6]}, "permittivity_between_fields_of_±1_MV_per_cm": {"r²SCAN+rVV10": 27.6, "PBEsol": 29.5, "LDA": 27.3}, "polarisation_gained_in_each_field_uC_per_cm2": {"r²SCAN+rVV10": [2.36, 2.36], "PBEsol": [2.52, 2.52], "LDA": [2.33, 2.33]}, "energy_stored_in_each_field_J_per_cm3": {"r²SCAN+rVV10": [1.18, 1.18], "PBEsol": [1.26, 1.26], "LDA": [1.16, 1.16]}}, "soft_mode_along_a_b_c_per_cm": {"r²SCAN+rVV10": [231, 231, 343], "PBEsol": [218, 218, 329], "LDA": [237, 237, 348]}, "its_share_of_the_ions'_permittivity": {"r²SCAN+rVV10": [0.85, 0.85, 1.0], "PBEsol": [0.85, 0.85, 1.0], "LDA": [0.78, 0.78, 1.0]}, "the_cell's_lowest_and_highest_optical_vibration_per_cm": {"PBEsol": [68, 801]}, "gap_eV": {"r²SCAN+rVV10": 2.5, "PBEsol": 2.11, "LDA": 2.09, "HSE06": 3.65, "dielectric-dependent hybrid": 3.45}, "dielectric-dependent_hybrid's_share_of_exact_exchange": 0.149, "space_group": {"r²SCAN+rVV10": "I4_1/amd", "PBEsol": "I4_1/amd", "LDA": "I4_1/amd"}, "a_b_c_A": {"r²SCAN+rVV10": [3.79, 3.79, 9.472], "PBEsol": [3.783, 3.783, 9.503], "LDA": [3.751, 3.751, 9.429]}, "angles_deg": {"r²SCAN+rVV10": [90.0, 90.0, 90.0], "PBEsol": [90.0, 90.0, 90.0], "LDA": [90.0, 90.0, 90.0]}, "volume_per_formula_unit_A3": {"r²SCAN+rVV10": 34.02, "PBEsol": 33.99, "LDA": 33.16}, "mean_polar_shift_of_Ti_along_a_b_c_A": {"r²SCAN+rVV10": [0.0, 0.0, 0.0], "PBEsol": [0.0, 0.0, 0.0], "LDA": [0.0, 0.0, 0.0]}, "as_a_film": {"normal_along_a_b_c": [0.0, 0.0, 1.0], "electrode's_a_A": {"r²SCAN+rVV10": [3.806], "PBEsol": [3.796], "LDA": [3.759]}, "strain_of_a_that_sets_the_plane_percent": {"r²SCAN+rVV10": [0.41], "PBEsol": [0.34], "LDA": [0.22]}, "mean_stress_in_the_plane_GPa": {"r²SCAN+rVV10": 1.3, "PBEsol": 1.0, "LDA": 0.7}, "energy_over_the_stress-free_cell_meV_per_formula_unit": {"r²SCAN+rVV10": 1.0, "PBEsol": 0.7, "LDA": 0.3}}, "what_explains_them_in_r²SCAN+rVV10": {"by_element": {"Ti": {"mean_bond_A": 1.948, "shortest_bond_A": 1.935, "coordination": 6.0, "largest_shift_A": 0.0, "mean_PBEsol_born_charge_along_a_b_c_e": [6.55, 6.55, 5.76]}, "O": {"largest_shift_A": 0.01, "mean_PBEsol_born_charge_along_a_b_c_e": [-3.27, -3.27, -2.88]}}, "framework's_bonds": {"ideal": 48, "lost": 0, "new": 0}, "valence_edge": {"over_the_mean_potential_at_the_oxygen_cores_eV": 122.29, "elements'_shares": {"O": 0.97}}, "conduction_edge": {"over_the_mean_potential_at_the_oxygen_cores_eV": 124.8, "elements'_shares": {"Ti": 0.98}}}, "changes": {"from": "anatase TiO₂, as a (001) film at 0% biaxial strain", "1000 over the static permittivity normal to the film": {"r²SCAN+rVV10": 0.2, "PBEsol": 0.1, "LDA": 0.0, "methods_agree_on_the_sign": "too close to tell"}, "1000 over the mean static permittivity": {"r²SCAN+rVV10": -1.5, "PBEsol": -1.3, "LDA": -0.8, "methods_agree_on_the_sign": "yes"}, "the permittivity between fields of ±1 MV/cm normal to the film": {"r²SCAN+rVV10": -0.2, "PBEsol": -0.1, "LDA": -0.1, "methods_agree_on_the_sign": "too close to tell"}, "the gap, in eV": {"r²SCAN+rVV10": -0.05, "PBEsol": -0.03, "LDA": -0.02, "HSE06": -0.04, "dielectric-dependent hybrid": -0.05, "methods_agree_on_the_sign": "too close to tell"}}, "r²SCAN+rVV10_structure": {"cell_A": [[3.79, 3.79, 0.0], [3.79, -3.79, 0.0], [0.0, 0.0, -9.472]], "fractional_positions": {"Ti": "0.0000 0.5000 0.5000; 0.5000 0.0000 0.5000; 0.2500 0.2500 0.2500; 0.0000 0.0000 0.0000; 0.2500 0.7500 0.7500; 0.7500 0.2500 0.7500; 0.7500 0.7500 0.2500; 0.5000 0.5000 0.0000", "O": "0.0000 0.5000 0.2912; 0.0000 0.5000 0.7088; 0.0000 0.0000 0.7912; 0.5000 0.0000 0.2912; 0.2500 0.2500 0.0412; 0.2500 0.2500 0.4588; 0.5000 0.0000 0.7088; 0.0000 0.0000 0.2088; 0.2500 0.7500 0.5412; 0.2500 0.7500 0.9588; 0.5000 0.5000 0.7912; 0.7500 0.2500 0.5412; 0.7500 0.7500 0.0412; 0.7500 0.7500 0.4588; 0.7500 0.2500 0.9588; 0.5000 0.5000 0.2088"}}, "run_times": ["a search with the learned potential PET-MAD, 3 runs (20 to 24 atoms): 60 to 127 s each on 16 vCPUs (AMD EPYC).", "PBEsol relaxation in VASP, 5 runs (20 to 24 atoms): 122 to 2,521 s each on 16 vCPUs (AMD EPYC, Intel Xeon).", "PBEsol forces on displaced atoms in VASP, 2 runs (24 atoms): 313 to 558 s each on 16 vCPUs (AMD EPYC, Intel Xeon).", "r²SCAN+rVV10 relaxation in VASP, 5 runs (20 to 24 atoms): 640 to 6,905 s each on 16 vCPUs (AMD EPYC, Intel Xeon).", "PBEsol permittivity and Born charges by perturbation theory in VASP, 3 runs (24 atoms): 572 to 895 s each on 16 vCPUs (AMD EPYC).", "r²SCAN+rVV10 forces on displaced atoms in VASP, 2 runs (24 atoms): 898 to 988 s each on 16 vCPUs (AMD EPYC).", "r²SCAN+rVV10 relaxation under constant forces in VASP (24 atoms): 585 s on 16 vCPUs (AMD EPYC).", "r²SCAN+rVV10 levels on a fine mesh in VASP (24 atoms): 738 s on 16 vCPUs (AMD EPYC).", "PBEsol relaxation under constant forces in VASP (24 atoms): 94 s on 16 vCPUs (AMD EPYC).", "PBEsol levels on a fine mesh in VASP, 3 runs (24 atoms): 184 to 258 s each on 16 vCPUs (AMD EPYC).", "LDA relaxation in VASP, 3 runs (20 to 24 atoms): 190 to 3,350 s each on 16 vCPUs (AMD EPYC, Intel Xeon).", "LDA forces on displaced atoms in VASP, 2 runs (24 atoms): 302 to 344 s each on 16 vCPUs (AMD EPYC).", "LDA permittivity and Born charges by perturbation theory in VASP (24 atoms): 585 s on 16 vCPUs (AMD EPYC).", "LDA relaxation under constant forces in VASP (24 atoms): 162 s on 16 vCPUs (AMD EPYC).", "LDA levels on a fine mesh in VASP (24 atoms): 272 s on 16 vCPUs (AMD EPYC).", "HSE06 single point in VASP, 2 runs (24 atoms): 485 to 667 s each on 32 vCPUs (AMD EPYC, Intel Xeon).", "dielectric-dependent hybrid single point in VASP (24 atoms): 459 s on 32 vCPUs (AMD EPYC)."]}